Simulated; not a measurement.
{"formula": "Sr4Ir3C5", "space_group": "C2/m", "property": "orbital make-up of the electronic states", "method": {"name": "r²SCAN, with Löwdin's projections of the states", "program": "our DFT code", "known_error": "In our tests on 61 crystals, our DFT code and VASP agreed within 0.05 eV on a centre and 1 point on a share nine times in ten, but another choice of orbitals often changes a share by 10 to 60% of itself, and typically moves a centre by 0.1 eV, or by 0.3 for an early metal's d and 0.7 for a metal's p."}, "notes": ["Our DFT code projects the states on free atoms' orbitals, made orthogonal by Löwdin's method, and our own script averages over energy, so counts and shares are approximate.", "A shell's centre is the mean energy of the middle 80% of its filled states, over all its element's atoms, and its marks are the means around their 10% and 90% points. Its count includes its share of the bonds, so a formally empty shell has one too.", "Energies are from the Fermi level, and states are counted down to −12 eV, or −17 for C 2p. A shell may have gaps between its marks, so its centre is a mean and needn't be a level. Weight in a distant band can pull a mark far out, and the centre too.", "Densities of states are of both spins, and are converged to about 5%, except beside narrow peaks and in dips. Those at the Fermi level are averaged over about 0.1 eV, so beside a steep edge they take in its tail.", "The rest of the states lies in shells that aren't named, such as most elements' outer s, or in no orbital, as between the atoms. Most metals' empty p shells aren't projected on, so their neighbours' counts and shares take in part of that weight.", "The empty d shell of Sr is projected on for the shares, and not for the counts.", "The d shell of Sr is wide enough to take in part of the neighbours' states, so its weight at the Fermi level can be too high.", "These states are calculated without spin–orbit coupling, which would split Ir 5d."], "values": {"filled_shells": {"Ir 5d": {"electrons_per_atom": 8.0, "centre_eV": -2.48, "lower_mark_eV": -5.4, "upper_mark_eV": -0.7}, "C 2p": {"electrons_per_atom": 3.4, "centre_eV": -4.54, "lower_mark_eV": -9.1, "upper_mark_eV": -1.6}}, "states_at_the_fermi_level_per_eV_per_atom": 0.38, "mean_states_per_eV_per_atom_in_ranges_from_the_fermi_level": {"−1.5 to 0 eV": 0.48, "−0.3 to 0 eV": 0.56, "0 to 0.3 eV": 0.29, "0 to 1.5 eV": 0.28}, "shares_at_the_fermi_level_percent": {"Ir 5d": 41, "C 2p": 22, "Sr 4d": 20, "the rest": 16}, "states_at_the_fermi_level_per_eV_per_atom_of_its_element": {"Sr 4d": 0.23, "Ir 5d": 0.62, "C 2p": 0.2}}, "structure": {"cell": {"a": 11.727, "b": 4.011, "c": 10.488, "beta": 111.53}, "sites": [["Sr", "4i", 0.0997, 0, 0.3991], ["Sr", "4i", 0.2537, 0, 0.8377], ["Ir", "2a", 0, 0, 0], ["Ir", "4i", 0.4573, 0, 0.1659], ["C", "2b", 0, 0.5, 0], ["C", "4i", 0.3303, 0, 0.3919], ["C", "4i", 0.3937, 0, 0.314]], "relaxed_in": "r²SCAN", "starting_structure": "a calculated one from the Alexandria database"}, "ground_state": {"method": "r²SCAN", "program": "our DFT code", "energy_above_hull_meV_per_atom": 23, "magnetic_order": "none"}, "notes_on_the_results": {"notes": ["Within 1.5 eV of the Fermi level the density of states, per eV and atom and averaged over about 0.1 eV, is highest (0.94) at −1.15 eV. It stays above half of that from −1.33 to −0.98 eV. Within 1.5 eV of the Fermi level it is lowest (0.077) at +0.75 eV."]}, "run_times": {"this_property": ["Our DFT code, r²SCAN single point with density of states, 2 runs (12 atoms, 10×10×10 k-mesh, 18×18×18 k-mesh for the density of states): 2.1 to 2.2 min each on 16 vCPUs (AMD EPYC).", "Of these, the runs added for the analysis of the shells (methods run: r²SCAN) used 34 vCPU-minutes.", "Of these, the runs added for the analysis of the Fermi level (methods run: r²SCAN) used 35 vCPU-minutes.", "A calculation may also rest on runs that weren't added for it."]}}